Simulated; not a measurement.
{"title": "On CoCl₂(10-14) with one added CoCl₂ unit, one Co atom takes 2 hfac in exchange for the surface's halide", "sort": "ligand exchange", "process": "A model of a step in thermal atomic layer etching. Materials and reagents are varied systematically, so this pair needn't be a known or workable etch.", "surface": "CoCl₂(10-14) with one added CoCl₂ unit. The reacting atom is the added Co. As prepared it has 4 Cl as neighbours, of which 1 Cl is terminal. But the starting surface here is a rebuilt form that a search found, 0.15 eV below the prepared one in r²SCAN+rVV10, in which the Co atom has moved 2.9 Å and has 4 Cl as neighbours.", "notation": "Each energy is that of its equation's right side less the left, so it's negative where energy is released. What isn't in square brackets is a gas. hfac is hexafluoroacetylacetonate.", "series": [{"series": "On chlorides, heavier halides and chlorinated surfaces, a metal atom takes 2 hfac in exchange for the surface's halide", "what_changes": "the surface", "here": "CoCl₂(10-14) with one added CoCl₂ unit"}, {"series": "On CoCl₂(10-14) with one added CoCl₂ unit, one Co atom takes 2 of an anionic ligand in exchange for the surface's halide", "what_changes": "the ligand", "here": "hfac"}, {"series": "On CoCl₂(10-14) with one added CoCl₂ unit, one Co atom takes one hfac after another", "what_changes": "their number", "here": 2}, {"series": "On chlorides, heavier halides and chlorinated surfaces, a metal atom takes as many hfac as its valence", "what_changes": "the surface", "here": "CoCl₂(10-14) with one added CoCl₂ unit"}], "method": {"slab": "The slab was cut from the crystal, at r²SCAN+rVV10's lattice, as a stoichiometric and nonpolar one whose ending the learned potential PET-MAD chose. Both its sides were relaxed in r²SCAN+rVV10 before its lowest atoms were held. One formula unit was then put on top, in the lowest place that the potential found, as a model of a rough surface. Its ions start in high spin, all parallel. The searches for lower electronic states keep that order, and no Hubbard U is used. For this record DFT relaxed all but the 18 held atoms of the slab's 75 (Co₂₅Cl₅₀), in a periodic cell of 12.70 by 12.70 Å at 67° (1.49 nm²) that is 30 Å high.", "dft": "Plane-wave PAW DFT in our DFT code, with a cutoff of 570 eV (around which the plane waves fade out), the Γ point alone, Gaussian smearing of 0.02 eV and a dipole correction. Each gas is one molecule in a box, at the same cutoff. Structures were converged on r²SCAN+rVV10's own forces, to 0.03 eV/Å unless a doubt says otherwise, by our optimiser, in which a learned potential only chooses the next point. Each energy is then a single point with a search for lower electronic states, magnetic ones included. The values in HSE06-D3(BJ), rev-vdW-DF2, RPBE and ωB97M-V are such single points on r²SCAN+rVV10's structures, and not those methods' own minima or saddles. RPBE has no dispersion term, so can put a state that dispersion binds, as it does a large adsorbed molecule, far too high.", "search": "Each changed surface was searched with the potential PET-MAD-S 1.6, learned from r²SCAN without spin, with D3(BJ) added, in 144 to 480 relaxations from random starts, short hot dynamics, ligands placed anew and hops of anions. That potential was shown Mg in place of Co, and Zn for the reacting atom. The lowest forms were then annealed and ranked again by a second learned potential, for further starts. Only forms in which every ligand is whole and bonded to the reacting atom, and no other metal atom has moved by over 1.6 Å, were counted. Those counts include a deeper search, from new starts and with more moves of anions, for the surface with 2 hfac on its Co atom and 2 Cl fewer and the surface without its Co atom and 2 Cl. The vacancy was also searched without the limit on moves, which gained 0.1 eV at most. More starts were then made from these states' forms and their relatives' (with other ligands, or more or fewer, on this slab or a like one), and most were first relaxed and ranked with a second learned potential. Such a start led DFT to the given form of [the starting surface]. This record's counts and times leave out that ranking, and the starts that weren't kept. Molecules' shapes and spins were searched with the learned potential OrbMol-v2. DFT relaxed the lowest one or few of each, and its own lowest is given. A lower form may exist.", "crystal": "The bulk crystal is CoCl₂ in the space group R-3m, relaxed in r²SCAN+rVV10, with a 7×7×7 mesh of k-points. It starts as a ferromagnet, and its largest moment in μB ends at 2.7 in HSE06-D3(BJ), 2.5 in RPBE, 2.5 in rev-vdW-DF2, 2.6 in r²SCAN+rVV10 and 2.7 in ωB97M-V."}, "known_errors": ["This sort missed our check against the temperatures at which chlorosilanes and TiCl₄ begin to etch fluoride powders, which tests only an order. Over 17 cases, the energy of an atom's whole removal from one flat face in r²SCAN+rVV10 put 28 of 38 like pairs (74%) in the measured order, where the mark was 75% and chance gives 50%. Those cases rest on seven slabs, and no other ligand or sort of surface was tested.", "A search with twice the effort and another seed led DFT to a form of one of the changed surfaces over 0.1 eV lower in 11 of 46 repeated cases (by up to 1.33 eV). Those repeats were made without any deeper search. On halides, slabs with 1.5 to 2.1 times the atoms changed 12 cases' energies by 0.076 eV on average (2.1% of their mean size), and by at most 0.22. VASP, on the same structures and where it found the same total moments, changed 26 cases' energies by 0.035 eV on average (1.3% of their mean size), and by at most 0.18. A finer k-mesh changed 24 cases' energies by 0.007 eV on average (0.2% of their mean size), and by at most 0.08.", "With two or more ligands on the atom, one search alone can miss a far lower form. ", "Molecules and crystals passed our check of the changes between like cases, against measured or tabulated enthalpies, which include the vibrations that these energies lack. r²SCAN+rVV10's mean errors, with their shares of the enthalpies' mean size, were 0.17 eV (5%) for 19 sublimations of halides, 0.10 eV (9%) for 13 gaseous dimers and adducts, 0.31 eV (33%) for 9 gas reactions that each exchange two to four F for Cl (half of it from InF₃ alone) and 0.33 eV (35%) for 4 reactions that form gaseous acetylacetonates. In the first two groups its values mostly lie above the enthalpies. On r²SCAN+rVV10's structures the four shares were 4, 8, 50 and 52% in HSE06-D3(BJ); 11, 10, 39 and 46% in rev-vdW-DF2; 43, 42, 41 and 53% in RPBE; 4, 5, 35 and 24% in ωB97M-V.", "Energies are electronic ones, extrapolated to no smearing, with no zero-point, thermal or entropy terms and no spin–orbit coupling. They hold for this slab and coverage, and the slab's size wasn't varied for this case.", "These are differences between minima. No barrier was calculated, nor any decomposition of the ligands, and each gas is the one written molecule, though some would condense or form larger ones."], "values": [{"quantity": "energy to take up the last ligand from its acid", "definition": "[the surface with 1 hfac on its Co atom and 1 Cl fewer] + Hhfac → [the surface with 2 hfac on its Co atom and 2 Cl fewer] + HCl", "eV": {"r²SCAN+rVV10": -0.06, "HSE06-D3(BJ)": 0.11, "rev-vdW-DF2": 0.18, "RPBE": 1.01, "ωB97M-V": -0.19}, "agreement": "The 4 methods with dispersion disagree on the sign, and span 0.37 eV. RPBE, without dispersion, has the opposite sign to r²SCAN+rVV10."}, {"quantity": "energy for the atom to leave with its ligands", "definition": "[the surface with 2 hfac on its Co atom and 2 Cl fewer] → [the surface without its Co atom and 2 Cl] + Co(hfac)₂", "eV": {"r²SCAN+rVV10": 1.34, "HSE06-D3(BJ)": 1.08, "rev-vdW-DF2": 0.93, "RPBE": -1.15, "ωB97M-V": 1.52}, "agreement": "The 4 methods with dispersion agree on the sign, and span 0.59 eV, or 44% of r²SCAN+rVV10's value. RPBE, without dispersion, has the opposite sign to r²SCAN+rVV10."}, {"quantity": "energy for the atom to leave as its plain halide", "definition": "[the starting surface] → [the surface without its Co atom and 2 Cl] + CoCl₂", "eV": {"r²SCAN+rVV10": 1.56, "HSE06-D3(BJ)": 1.38, "rev-vdW-DF2": 1.44, "RPBE": 0.37, "ωB97M-V": 1.33}, "agreement": "The 4 methods with dispersion agree on the sign, and span 0.23 eV, or 15% of r²SCAN+rVV10's value. RPBE, without dispersion, has the same sign as r²SCAN+rVV10."}, {"quantity": "energy of the whole removal from this site", "definition": "[the starting surface] + 2 Hhfac → [the surface without its Co atom and 2 Cl] + Co(hfac)₂ + 2 HCl", "eV": {"r²SCAN+rVV10": 0.71, "HSE06-D3(BJ)": 0.69, "rev-vdW-DF2": 0.83, "RPBE": 0.07, "ωB97M-V": 0.6}, "agreement": "The 4 methods with dispersion agree on the sign, and span 0.23 eV, or 32% of r²SCAN+rVV10's value. RPBE, without dispersion, has the same sign as r²SCAN+rVV10."}, {"quantity": "energy of the whole removal from the bulk crystal", "definition": "[one Co atom's share of the bulk crystal] + 2 Hhfac → Co(hfac)₂ + 2 HCl", "eV": {"r²SCAN+rVV10": 1.45, "HSE06-D3(BJ)": 1.66, "rev-vdW-DF2": 1.28, "RPBE": 0.47, "ωB97M-V": 1.64}, "agreement": "The 4 methods with dispersion agree on the sign, and span 0.38 eV, or 26% of r²SCAN+rVV10's value. RPBE, without dispersion, has the same sign as r²SCAN+rVV10."}], "notes": ["With 2 hfac, the Co atom has moved 4.0 Å from its place in the rebuilt surface.", "For Co(hfac)₂, a form whose total moment is 2 μB smaller lies only 0.16 eV higher in r²SCAN+rVV10. The other methods didn't calculate it.", "In rev-vdW-DF2 a slab has next to no gap where r²SCAN+rVV10 gives it one, so those values are less sure.", "HSE06-D3(BJ)'s values are less sure, since the program warned of the starting surface, the surface with 1 hfac on its Co atom and 1 Cl fewer, the surface with 2 hfac on its Co atom and 2 Cl fewer and the surface without its Co atom and 2 Cl (dispersion reference change)."], "states": {"about": "All of these are r²SCAN+rVV10's, unless a key names another method. An atom's number is its place in the cell, and a bonded neighbour is any atom within about 1.3 times the sum of the covalent radii. Atoms' moments are Hirshfeld's. A slab's gap and edges are those of the whole thin slab at its k-points, surface states and underside included, so they aren't the material's own. Where a molecule has no bound empty level, its LUMO is a state of its box. The dipole is the whole cell's, and is positive where its positive end is on top. Numbers differ from state to state. Positions are those of the reacting atom, its ligands and their bonded neighbours, or of the atoms around a vacancy, with the vacuum along +z.", "each": [{"state": "the starting surface", "formula": "Co₂₅Cl₅₀", "other_starts_relaxed_by_dft_lie_higher_by_eV": [0.15], "bonded_neighbours_Å": {"Co73": "Cl74 2.19, Cl75 2.19, Cl63 2.30, Cl45 2.39"}, "bonds_that_tie_it_to_the_surface_Å": {"Co73": [2.19, 2.19, 2.3, 2.39]}, "bader_charges_e": {"Co73": 1.1}, "moments_muB": {"cell": 75.0, "Co73": 2.51, "sizes on the other Co": "2.62 to 2.64"}, "gap_eV": {"r²SCAN+rVV10": 1.24, "HSE06-D3(BJ)": 3.71}, "band_edges_from_the_vacuum_eV": {"r²SCAN+rVV10": {"highest_filled": -6.59, "lowest_empty": -5.35}, "HSE06-D3(BJ)": {"highest_filled": -7.79, "lowest_empty": -4.08}}, "dipole_e_Å": -0.15, "positions_Å": "Cl45 9.24 -4.32 13.93; Cl63 7.39 -1.58 14.16; Co73 8.33 -3.00 15.70; Cl74 10.11 -1.91 16.36; Cl75 6.64 -4.23 16.36"}, {"state": "the surface with 1 hfac on its Co atom and 1 Cl fewer", "formula": "Co₂₅C₅HO₂Cl₄₉F₆", "other_starts_relaxed_by_dft_lie_higher_by_eV": [0.0, 0.05, 0.05], "bonded_neighbours_Å": {"Co73": "O75 1.90, O87 1.94, Cl74 2.21, Cl63 2.28"}, "bonds_that_tie_it_to_the_surface_Å": {"Co73": [2.21, 2.28]}, "ligands'_bonds_to_metal_atoms_Å": ["hfac: O75–Co73 1.90, O87–Co73 1.94"], "rise_from_its_starting_place_Å": 0.33, "bader_charges_e": {"Co73": 1.28, "O75": -1.17, "O87": -1.21, "sum over the ligands": -0.73}, "moments_muB": {"cell": 75.0, "Co73": 2.61, "sizes on the other Co": "2.62 to 2.64"}, "gap_eV": {"r²SCAN+rVV10": 1.54, "HSE06-D3(BJ)": 3.35}, "dipole_e_Å": 0.24}, {"state": "the surface with 2 hfac on its Co atom and 2 Cl fewer", "formula": "Co₂₅C₁₀H₂O₄Cl₄₈F₁₂", "other_starts_relaxed_by_dft_lie_higher_by_eV": [0.0, 0.01, 0.08], "bonded_neighbours_Å": {"Co73": "O88 1.93, O100 1.94, O86 2.04, O74 2.16, Cl62 2.32"}, "bonds_that_tie_it_to_the_surface_Å": {"Co73": [2.32]}, "ligands'_bonds_to_metal_atoms_Å": ["hfac: O74–Co10 2.18, O74–Co73 2.16, O86–Co73 2.04", "hfac: O88–Co73 1.93, O100–Co73 1.94"], "rise_from_its_starting_place_Å": 0.3, "bader_charges_e": {"Co73": 1.39, "O74": -1.22, "O86": -1.22, "O88": -1.18, "O100": -1.18, "sum over the ligands": -1.51}, "moments_muB": {"cell": 75.0, "Co73": 2.63, "sizes on the other Co": "2.62 to 2.64"}, "gap_eV": {"r²SCAN+rVV10": 1.49, "HSE06-D3(BJ)": 3.23}, "band_edges_from_the_vacuum_eV": {"r²SCAN+rVV10": {"highest_filled": -6.25, "lowest_empty": -4.76}, "HSE06-D3(BJ)": {"highest_filled": -7.25, "lowest_empty": -4.03}}, "dipole_e_Å": 0.29, "positions_Å": "Co10 12.67 0.15 13.79; Cl62 10.25 0.53 13.69; Co73 10.19 0.57 16.00; O74 12.25 -0.07 15.92; C75 12.64 -0.93 16.76; C76 14.12 -0.91 17.16; F77 14.68 0.26 16.86; F78 14.79 -1.88 16.52; F79 14.25 -1.11 18.48; C80 11.85 -1.94 17.32; C81 10.57 -2.19 16.84; C82 9.89 -3.50 17.27; F83 10.51 -4.55 16.71; F84 9.98 -3.64 18.60; F85 8.61 -3.53 16.92; O86 9.92 -1.45 16.03; H87 12.28 -2.61 18.04; O88 8.40 1.10 16.47; C89 8.08 2.24 16.90; C90 6.58 2.46 17.16; F91 6.11 3.47 16.38; F92 5.86 1.38 16.92; F93 6.38 2.84 18.44; C94 8.92 3.32 17.16; C95 10.31 3.23 17.00; C96 11.15 4.47 17.37; F97 11.38 4.47 18.69; F98 12.31 4.47 16.74; F99 10.49 5.60 17.07; O100 10.98 2.22 16.64; H101 8.49 4.25 17.49"}, {"state": "Hhfac", "formula": "C₅H₂O₂F₆", "bonded_neighbours_Å": {"H1": "O14 1.01"}, "bader_charges_e": {"H1": 0.65, "O14": -1.16}}, {"state": "HCl", "formula": "HCl", "bonded_neighbours_Å": {"H1": "Cl2 1.28"}, "bader_charges_e": {"H1": 0.29, "Cl2": -0.29}}, {"state": "the surface without its Co atom and 2 Cl", "formula": "Co₂₄Cl₄₈", "other_starts_relaxed_by_dft_lie_higher_by_eV": [1.27], "bonded_neighbours_Å": {"Cl62": "Co15 2.32, Co17 2.32", "Cl45": "Co7 2.42, Co17 2.49, Co15 2.49", "Co17": "Cl62 2.32, Cl63 2.32, Cl47 2.35, Cl49 2.49, Cl45 2.49", "Co15": "Cl62 2.32, Cl72 2.32, Cl44 2.35, Cl60 2.49, Cl45 2.49", "Cl72": "Co10 2.32, Co15 2.32", "Co10": "Cl61 2.32, Cl72 2.32, Cl58 2.35, Cl60 2.49, Cl59 2.49"}, "moments_muB": {"cell": 72.0, "sizes on the other Co": "2.62 to 2.64"}, "gap_eV": {"r²SCAN+rVV10": 1.56, "HSE06-D3(BJ)": 3.9}, "dipole_e_Å": 0.01, "positions_Å": "Co10 17.50 11.90 13.64; Co15 14.56 9.95 13.64; Co17 11.62 8.00 13.64; Cl45 14.06 7.51 13.74; Cl62 12.31 10.15 14.15; Cl72 15.25 12.10 14.15"}, {"state": "Co(hfac)₂", "formula": "CoC₁₀H₂O₄F₁₂", "other_starts_relaxed_by_dft_lie_higher_by_eV": [0.16], "bonded_neighbours_Å": {"Co1": "O16 1.91, O2 1.91, O14 1.91, O28 1.91"}, "bader_charges_e": {"Co1": 1.43, "O2": -1.18, "O14": -1.18, "O16": -1.18, "O28": -1.18}, "moments_muB": {"molecule": 3.0, "Co1": 2.64}, "homo_lumo_gap_eV": {"r²SCAN+rVV10": 2.19, "HSE06-D3(BJ)": 4.16}, "positions_Å": "Co1 10.65 9.98 10.74; O2 10.96 10.74 9.01; C3 11.93 10.38 8.28; C4 11.98 11.13 6.95; F5 10.85 10.92 6.26; F6 13.01 10.75 6.18; F7 12.09 12.45 7.17; C8 12.90 9.42 8.56; C9 12.93 8.69 9.74; C10 14.04 7.66 9.96; F11 14.77 7.99 11.03; F12 14.87 7.56 8.91; F13 13.51 6.45 10.18; O14 12.13 8.77 10.72; H15 13.67 9.24 7.82; O16 10.58 11.21 12.20; C17 9.59 11.28 12.98; C18 9.76 12.35 14.07; F19 10.85 12.07 14.80; F20 9.93 13.55 13.52; F21 8.71 12.41 14.90; C22 8.41 10.54 12.94; C23 8.17 9.56 11.98; C24 6.85 8.78 12.01; F25 6.05 9.18 13.01; F26 6.19 8.95 10.86; F27 7.09 7.47 12.17; O28 8.93 9.19 11.03; H29 7.65 10.73 13.68"}, {"state": "CoCl₂", "formula": "CoCl₂", "bonded_neighbours_Å": {"Co1": "Cl2 2.06, Cl3 2.06"}, "bader_charges_e": {"Co1": 1.06, "Cl3": -0.53}, "moments_muB": {"molecule": 3.0, "Co1": 2.58, "Cl2": 0.21, "Cl3": 0.21}}]}, "run_times": ["r²SCAN+rVV10 relaxation in our DFT code, with the learned potential PET-MAD choosing the steps, 15 runs (72 to 101 atoms): 349 to 3,404 s each on 16 vCPUs (AMD EPYC, AMD EPYC 9755, Intel Xeon).", "r²SCAN+rVV10 single point in our DFT code, with a search for lower electronic states, 15 runs (72 to 101 atoms): 265 to 852 s each on 16 vCPUs (AMD EPYC, AMD EPYC 9755, Intel Xeon, Intel Xeon 6975P-C).", "search for low forms with the learned potential PET-MAD and D3(BJ), 7 runs (72 to 101 atoms): 703 to 3,014 s each on 16 vCPUs (AMD EPYC, Intel Xeon).", "search for low forms with the learned potential PET-MAD and D3(BJ) (75 atoms): 936 s on 32 vCPUs (AMD EPYC).", "rev-vdW-DF2 single point in our DFT code, with a search for lower electronic states, 5 runs (72 to 101 atoms): 110 to 640 s each on 16 vCPUs (AMD EPYC, AMD EPYC 9755).", "RPBE single point in our DFT code, with a search for lower electronic states, 5 runs (72 to 101 atoms): 76 to 450 s each on 16 vCPUs (AMD EPYC, AMD EPYC 9755, Intel Xeon).", "HSE06-D3(BJ) single point in our DFT code, with a search for lower electronic states, 3 runs (72 to 75 atoms): 45 to 46 s each on one H100.", "ωB97M-V single point in our DFT code, with a search for lower electronic states, 4 runs (72 to 101 atoms): 138 to 196 s each on one H100.", "anneals by molecular dynamics, and relaxations with a learned potential, and not DFT, 4 runs (72 to 101 atoms): 70 to 110 s each on one shared H100.", "HSE06-D3(BJ) single point in our DFT code, with a search for lower electronic states, 2 runs (88 to 101 atoms): 1,544 to 3,141 s each on 16 vCPUs (AMD EPYC, Intel Xeon).", "a run of our DFT code that needed more memory, 2 runs (88 to 101 atoms): 2,843 to 3,249 s each on 16 vCPUs (Intel Xeon).", "search for a molecule's low forms with the learned potential OrbMol-v2, 4 runs (2 to 29 atoms): 9 to 388 s each on 8 vCPUs (AMD EPYC).", "r²SCAN+rVV10 relaxation of a molecule in our DFT code, with the learned potential OrbMol-v2 choosing the steps, 5 runs (2 to 29 atoms): 13 to 781 s each on 16 vCPUs (AMD EPYC).", "r²SCAN+rVV10 single point of a molecule in our DFT code, with a search for lower electronic states, 3 runs (15 to 29 atoms): 29 to 328 s each on 16 vCPUs (AMD EPYC).", "rev-vdW-DF2 single point of a molecule in our DFT code, with a search for lower electronic states, 2 runs (15 to 29 atoms): 20 to 123 s each on 16 vCPUs (AMD EPYC).", "RPBE single point of a molecule in our DFT code, with a search for lower electronic states, 2 runs (15 to 29 atoms): 13 to 74 s each on 16 vCPUs (AMD EPYC).", "HSE06-D3(BJ) single point of a molecule in our DFT code, with a search for lower electronic states, 2 runs (3 to 15 atoms): 17 to 19 s each on one H200.", "ωB97M-V single point of a molecule in our DFT code, with a search for lower electronic states, 3 runs (3 to 29 atoms): 22 to 48 s each on one H200.", "r²SCAN+rVV10 single point of a molecule in our DFT code, with a search for lower electronic states, 2 runs (2 to 3 atoms): 37 to 79 s each on 8 vCPUs (AMD EPYC).", "rev-vdW-DF2 single point of a molecule in our DFT code, with a search for lower electronic states, 2 runs (2 to 3 atoms): 21 to 40 s each on 8 vCPUs (AMD EPYC).", "RPBE single point of a molecule in our DFT code, with a search for lower electronic states, 2 runs (2 to 3 atoms): 9 to 25 s each on 8 vCPUs (AMD EPYC).", "HSE06-D3(BJ) single point of a molecule in our DFT code, with a search for lower electronic states (2 atoms): 17 s on 8 vCPUs (AMD EPYC).", "ωB97M-V single point of a molecule in our DFT code, with a search for lower electronic states (2 atoms): 60 s on 8 vCPUs (AMD EPYC).", "ωB97M-V single point in our DFT code, with a search for lower electronic states (72 atoms): 126 s on one H200.", "HSE06-D3(BJ) single point of a molecule in our DFT code, with a search for lower electronic states (29 atoms): 17 s on one H100.", "r²SCAN+rVV10 single point of the bulk crystal in our DFT code, with a search for lower electronic states (3 atoms): 8 s on 16 vCPUs (AMD EPYC).", "rev-vdW-DF2 single point of the bulk crystal in our DFT code, with a search for lower electronic states (3 atoms): 6 s on 16 vCPUs (AMD EPYC).", "RPBE single point of the bulk crystal in our DFT code, with a search for lower electronic states (3 atoms): 6 s on 16 vCPUs (AMD EPYC).", "HSE06-D3(BJ) single point of the bulk crystal in our DFT code, with a search for lower electronic states (3 atoms): 100 s on 16 vCPUs (AMD EPYC).", "ωB97M-V single point of the bulk crystal in our DFT code, with a search for lower electronic states (3 atoms): 30 s on one H200."]}